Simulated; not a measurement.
{"material": "amorphous SiO₂/largely crystalline HfO₂ with an oxide layer of 75% U and 25% B", "family": "dipole layers between amorphous silica and largely crystalline hafnia", "design": {"dopant": "U", "codopant": "B", "share": 25}, "added_cations_1e14_per_cm2": {"B": 1.81, "U": 5.44}, "method": "Learned potentials made this structure. NEP89 quenched the two films, and PET-MAD relaxed them, and then, with every mass set to 25 u, melted the middle of the stack at 5000 K, held it at 3200 K for 4.5 ps, cooled it to 1400 K in 9 ps and then to 100 K, and relaxed it. r²SCAN at 500 eV (PAW, Γ point, dipole correction) then relaxed it for up to 12 steps, towards 0.12 eV/Å. Atoms tagged 0 stayed where the potentials put them, and those tagged 2 moved as one body. The undoped stacks' and crystalline oxides' values were calculated beforehand in the DFT code, with the same PAW files. A threshold shift is the vacuum step of a blank, which is the same stack with a layer of HfO₂, less this stack's.", "check_against_measurements": "This method missed its check: for six elements, differences between mean shifts were 0.32 V off, where 0.25 was allowed and predicting no change gives 0.44. That supports a large change's direction, and not its size. The other quantities are unchecked. No measured shift was compared for B. No measured shift was compared for U.", "limits": "There is no silicon channel, gate metal or fixed charge, and the layer was put at the interface by hand. The potentials have no explicit long-range electrostatics. PET-MAD's energies favour large dipoles more than r²SCAN's do, so it probably exaggerates differences between layers. The slab's free faces can set its gap. The melt's height is fixed by an assumed volume for each oxide, which the added thickness mostly repeats.", "note": "This is one small glass. Its step scatters from glass to glass by 0.6 to 1.2 V, depending on the layer, so only the mean of many is a prediction. A state's shares are as the DFT code divides it among the atoms, and another division would give other shares.", "zero_of_the_shifts": "The blank only adds HfO₂ to HfO₂, which should shift nothing, yet its vacuum step lies 0.26 ± 0.05 V from that of the stack with no layer, for an unknown cause. So the zero of these shifts is unsure by about that much, and those from the blank were mostly more negative than the measured ones.", "threshold_shift_of_all_cells_V": {"mean": -0.336, "standard_error": 0.064, "cells": 117, "mean_from_the_stack_with_no_layer": -0.076}, "r2SCAN": {"vacuum_step_hafnia_less_silica_eV": -1.667, "slab_gap_eV": 1.875, "highest_filled_state_shares": {"O": 0.88, "Si": 0.0, "Hf": 0.02, "U": 0.09, "B": 0.0}, "lowest_empty_state_shares": {"O": 0.08, "Si": 0.0, "Hf": 0.0, "U": 0.91, "B": 0.0}, "threshold_shift_V": -0.029, "largest_force_left_eV_per_angstrom": 0.106, "dopants": {"B": {"effective_coordination_number": 3.34, "oxygen_bond_angstrom": 1.418, "share_of_its_oxygens_on_Si": 0.14, "share_of_its_oxygens_on_Hf": 0.43}, "U": {"effective_coordination_number": 4.23, "oxygen_bond_angstrom": 1.998, "share_of_its_oxygens_on_Si": 0.24, "share_of_its_oxygens_on_Hf": 0.28}}, "Si_O_Si_bridges": 43, "oxygens_on_one_Si": 10, "O_O_bonds": 0}, "structure_from_the_learned_potentials": {"cell_angstrom": [10.5, 10.5, 30.0], "elements": "O O O O O Si Si O O O O O O O Si O O Si O O O Si Si Si Si O O Si O O O Si O Si O O O O O O O Si O O O Si O Si O O Si Si O O Si O Si O O Si Si O O O Si O Si O O Si O Si O O O O Hf Hf O Hf Hf O O O O O O O O Hf O O Hf Hf O Hf O Hf Hf O O O Hf O Hf Hf O Hf O Hf O O O O Hf O Hf Hf O Hf O Hf O Hf O O O O O O O O O O O O O O O Hf Hf Hf O O U U O O U B O O O B O O O O O O O O O U O O O O O O U U O", "tags": "00010000110000011110000101110100111110010010011010111110110100111001111021121221221111122221212221111121122211212212122211121112221211222121211211111111111111111111111111111", "positions_angstrom": [[8.595, 2.858, 5.18], [7.49, 2.323, 7.49], [4.572, 2.184, 7.774], [3.325, 7.511, 12.951], [8.938, 7.068, 8.431], [7.246, 3.088, 6.081], [4.482, 1.883, 6.185], [7.182, 4.684, 6.363], [7.852, 2.968, 11.604], [4.488, 0.074, 9.594], [0.291, 10.341, 7.844], [3.583, 8.041, 5.728], [9.866, 8.601, 6.138], [5.073, 6.066, 6.292], [10.054, 2.414, 5.782], [0.514, 0.956, 12.216], [1.937, 3.967, 11.59], [4.697, 1.668, 9.32], [3.575, 2.423, 10.202], [5.875, 2.416, 5.501], [7.478, 7.368, 6.33], [3.532, 6.531, 6.332], [8.811, 2.454, 8.412], [2.274, 7.808, 11.747], [6.568, 6.095, 6.866], [8.841, 3.756, 9.325], [1.943, 0.063, 10.085], [4.937, 2.902, 13.24], [2.935, 6.519, 7.852], [3.523, 5.0, 9.83], [10.207, 0.818, 5.444], [3.209, 9.513, 6.315], [3.694, 7.848, 15.995], [0.79, 10.22, 11.184], [7.214, 4.861, 20.156], [3.537, 2.312, 13.812], [8.984, 1.15, 9.308], [2.65, 5.409, 5.518], [6.499, 6.269, 8.487], [6.153, 2.047, 9.904], [4.184, 0.282, 5.94], [2.167, 3.931, 6.059], [0.948, 5.446, 9.566], [8.343, 9.506, 7.957], [10.048, 2.59, 7.392], [7.667, 6.799, 9.52], [5.748, 1.691, 12.53], [9.527, 10.202, 8.854], [7.824, 5.647, 10.65], [0.786, 3.398, 5.356], [3.425, 3.835, 10.962], [3.497, 9.371, 16.65], [10.056, 9.614, 10.279], [3.065, 8.24, 10.365], [0.877, 5.117, 11.171], [2.064, 4.099, 7.694], [3.155, 9.642, 9.499], [1.361, 9.063, 12.15], [1.741, 9.798, 5.72], [8.568, 4.217, 10.846], [8.673, 8.107, 7.162], [3.147, 9.31, 7.918], [9.939, 4.58, 11.62], [3.31, 10.33, 15.324], [7.096, 9.127, 11.675], [3.262, 2.797, 5.654], [2.335, 5.307, 8.764], [7.332, 8.158, 10.359], [7.416, 0.189, 11.292], [6.843, 1.701, 11.337], [1.252, 6.645, 17.429], [0.245, 10.005, 6.254], [3.867, 2.756, 24.754], [5.806, 3.538, 14.412], [3.822, 6.619, 18.837], [1.426, 2.755, 24.814], [8.91, 0.897, 20.56], [2.575, 4.504, 24.388], [9.075, 8.004, 22.8], [1.145, 9.662, 19.16], [10.487, 6.254, 23.29], [9.116, 9.759, 24.75], [4.842, 6.179, 21.136], [7.946, 7.123, 19.402], [2.209, 8.52, 20.314], [4.745, 9.832, 21.193], [8.017, 8.775, 12.957], [9.115, 2.758, 24.752], [6.674, 2.756, 24.807], [2.574, 1.004, 24.387], [6.355, 1.007, 22.989], [8.133, 0.831, 15.259], [7.821, 4.506, 24.381], [3.744, 4.421, 20.534], [1.426, 9.752, 24.813], [10.488, 2.756, 23.284], [9.078, 1.012, 22.796], [1.211, 2.613, 19.478], [3.96, 1.158, 20.693], [6.816, 6.638, 17.188], [10.218, 10.167, 14.048], [7.701, 9.199, 17.23], [2.574, 8.003, 24.39], [2.618, 2.789, 20.97], [8.818, 7.393, 17.533], [5.236, 6.256, 23.28], [6.351, 4.507, 22.99], [7.822, 8.005, 24.382], [10.081, 8.357, 18.881], [6.434, 9.938, 18.608], [3.827, 1.007, 22.802], [10.306, 9.781, 21.152], [6.675, 6.257, 24.805], [3.868, 9.759, 24.759], [9.126, 8.094, 20.663], [3.826, 8.01, 22.803], [4.04, 8.018, 20.611], [7.824, 1.007, 24.379], [1.103, 1.005, 22.998], [10.49, 9.754, 23.283], [9.977, 6.219, 21.13], [9.048, 4.417, 20.706], [7.84, 2.572, 20.865], [5.237, 2.756, 23.281], [5.102, 2.881, 21.136], [3.994, 2.296, 16.741], [2.225, 4.358, 19.078], [1.101, 4.507, 23.002], [1.428, 6.254, 24.82], [3.87, 6.256, 24.756], [10.353, 0.935, 19.136], [6.675, 9.757, 24.808], [9.63, 3.668, 18.852], [2.351, 0.82, 19.565], [9.072, 4.512, 22.797], [3.824, 4.51, 22.8], [9.116, 6.255, 24.761], [5.032, 4.304, 19.018], [1.103, 8.0, 23.001], [6.1, 6.204, 19.027], [5.236, 9.757, 23.284], [6.56, 2.9, 19.334], [5.699, 6.642, 14.28], [6.352, 8.007, 22.991], [4.749, 8.388, 14.069], [2.592, 2.034, 15.642], [6.108, 9.348, 14.95], [5.688, 8.191, 19.429], [9.596, 1.475, 16.937], [0.35, 0.75, 13.578], [7.841, 1.244, 18.565], [4.563, 4.007, 12.089], [10.055, 10.219, 16.777], [8.878, 4.217, 17.7], [5.555, 8.966, 12.193], [7.785, 9.739, 20.374], [9.053, 7.732, 15.445], [0.855, 1.655, 14.548], [1.302, 6.533, 11.799], [8.074, 5.122, 14.75], [4.792, 5.102, 16.508], [4.795, 9.798, 17.494], [10.404, 2.786, 21.118], [2.818, 5.737, 17.221], [9.24, 5.506, 17.403], [9.341, 3.254, 16.489], [2.152, 9.405, 17.523], [1.223, 2.12, 17.348], [2.276, 4.368, 15.92], [7.423, 3.928, 17.696], [8.422, 9.458, 14.956], [6.521, 5.115, 15.62], [5.404, 1.186, 19.274]]}, "structure_after_r2SCAN": {"cell_angstrom": [10.5, 10.5, 30.0], "elements": "O O O O O Si Si O O O O O O O Si O O Si O O O Si Si Si Si O O Si O O O Si O Si O O O O O O O Si O O O Si O Si O O Si Si O O Si O Si O O Si Si O O O Si O Si O O Si O Si O O O O Hf Hf O Hf Hf O O O O O O O O Hf O O Hf Hf O Hf O Hf Hf O O O Hf O Hf Hf O Hf O Hf O O O O Hf O Hf Hf O Hf O Hf O Hf O O O O O O O O O O O O O O O Hf Hf Hf O O U U O O U B O O O B O O O O O O O O O U O O O O O O U U O", "tags": "00010000110000011110000101110100111110010010011010111110110100111001111021121221221111122221212221111121122211212212122211121112221211222121211211111111111111111111111111111", "positions_angstrom": [[8.595, 2.858, 5.18], [7.49, 2.323, 7.49], [4.572, 2.184, 7.774], [3.355, 7.578, 12.962], [8.938, 7.068, 8.431], [7.246, 3.088, 6.081], [4.482, 1.883, 6.185], [7.182, 4.684, 6.363], [7.894, 2.968, 11.589], [4.524, 0.066, 9.588], [0.291, 10.341, 7.844], [3.583, 8.041, 5.728], [9.866, 8.601, 6.138], [5.073, 6.066, 6.292], [10.054, 2.414, 5.782], [0.604, 1.029, 12.129], [1.993, 3.994, 11.602], [4.724, 1.661, 9.31], [3.614, 2.412, 10.218], [5.875, 2.416, 5.501], [7.478, 7.368, 6.33], [3.532, 6.531, 6.332], [8.811, 2.454, 8.412], [2.298, 7.838, 11.755], [6.568, 6.095, 6.866], [8.862, 3.764, 9.317], [1.971, 0.068, 10.046], [5.054, 2.954, 13.177], [2.935, 6.519, 7.852], [3.542, 4.992, 9.805], [10.207, 0.818, 5.444], [3.209, 9.513, 6.315], [3.833, 7.874, 15.948], [0.823, 10.241, 11.141], [7.4, 4.893, 20.018], [3.662, 2.39, 13.801], [8.991, 1.153, 9.312], [2.65, 5.409, 5.518], [6.499, 6.269, 8.487], [6.191, 2.034, 9.883], [4.184, 0.282, 5.94], [2.167, 3.931, 6.059], [0.968, 5.467, 9.59], [8.343, 9.506, 7.957], [10.048, 2.59, 7.392], [7.676, 6.79, 9.51], [5.803, 1.692, 12.497], [9.527, 10.202, 8.854], [7.85, 5.648, 10.649], [0.786, 3.398, 5.356], [3.466, 3.84, 10.94], [3.612, 9.401, 16.58], [10.071, 9.62, 10.279], [3.091, 8.253, 10.374], [0.916, 5.135, 11.192], [2.064, 4.099, 7.694], [3.187, 9.642, 9.488], [1.382, 9.1, 12.138], [1.741, 9.798, 5.72], [8.607, 4.225, 10.836], [8.673, 8.107, 7.162], [3.147, 9.31, 7.918], [9.976, 4.583, 11.619], [3.498, 10.313, 15.205], [7.137, 9.128, 11.643], [3.262, 2.797, 5.654], [2.335, 5.307, 8.764], [7.354, 8.154, 10.347], [7.482, 0.187, 11.289], [6.898, 1.696, 11.304], [1.461, 6.655, 17.289], [0.245, 10.005, 6.254], [4.032, 2.798, 24.624], [5.987, 3.612, 14.287], [4.001, 6.637, 18.737], [1.59, 2.797, 24.685], [9.079, 0.939, 20.462], [2.74, 4.547, 24.259], [9.24, 8.046, 22.67], [1.292, 9.716, 19.046], [10.651, 6.296, 23.16], [9.28, 9.802, 24.621], [5.028, 6.215, 21.01], [8.113, 7.162, 19.302], [2.393, 8.56, 20.144], [4.922, 9.878, 21.046], [8.028, 8.753, 12.948], [9.28, 2.801, 24.623], [6.838, 2.799, 24.678], [2.739, 1.046, 24.258], [6.52, 1.049, 22.86], [8.208, 0.951, 15.306], [7.986, 4.548, 24.252], [3.922, 4.468, 20.42], [1.59, 9.795, 24.684], [10.653, 2.798, 23.155], [9.242, 1.055, 22.667], [1.39, 2.647, 19.363], [4.128, 1.202, 20.567], [6.988, 6.681, 17.071], [10.114, 10.308, 13.873], [7.81, 9.234, 17.13], [2.739, 8.045, 24.261], [2.79, 2.834, 20.843], [8.984, 7.437, 17.425], [5.401, 6.299, 23.15], [6.515, 4.549, 22.861], [7.986, 8.048, 24.253], [10.252, 8.394, 18.753], [6.563, 9.973, 18.533], [3.992, 1.049, 22.673], [10.484, 9.822, 21.018], [6.839, 6.299, 24.676], [4.032, 9.801, 24.63], [9.296, 8.13, 20.539], [3.991, 8.053, 22.674], [4.211, 8.057, 20.493], [7.989, 1.049, 24.25], [1.268, 1.048, 22.869], [10.655, 9.796, 23.154], [10.161, 6.258, 21.0], [9.23, 4.463, 20.575], [8.016, 2.62, 20.746], [5.402, 2.798, 23.152], [5.271, 2.928, 21.005], [4.071, 2.244, 16.676], [2.401, 4.395, 18.94], [1.266, 4.549, 22.873], [1.592, 6.296, 24.691], [4.035, 6.299, 24.627], [10.507, 0.976, 19.017], [6.84, 9.799, 24.678], [9.782, 3.676, 18.703], [2.52, 0.862, 19.436], [9.237, 4.554, 22.668], [3.988, 4.552, 22.671], [9.28, 6.298, 24.632], [5.203, 4.341, 18.896], [1.268, 8.043, 22.872], [6.271, 6.242, 18.912], [5.401, 9.799, 23.155], [6.738, 2.955, 19.219], [5.8, 6.791, 14.241], [6.517, 8.05, 22.862], [4.806, 8.498, 14.013], [2.669, 2.057, 15.562], [6.201, 9.48, 14.868], [5.869, 8.216, 19.326], [9.669, 1.568, 16.872], [0.375, 0.848, 13.477], [8.015, 1.292, 18.448], [4.638, 4.038, 12.033], [10.14, 10.308, 16.615], [9.049, 4.251, 17.53], [5.576, 9.021, 12.134], [7.954, 9.786, 20.254], [9.254, 7.864, 15.398], [0.895, 1.676, 14.485], [1.341, 6.553, 11.823], [8.21, 5.293, 14.609], [4.952, 5.118, 16.402], [4.876, 9.819, 17.472], [10.576, 2.833, 20.985], [3.01, 5.727, 17.119], [9.401, 5.561, 17.311], [9.53, 3.368, 16.335], [2.217, 9.498, 17.352], [1.331, 2.132, 17.228], [2.424, 4.305, 15.852], [7.589, 3.96, 17.537], [8.453, 9.54, 14.898], [6.679, 5.183, 15.501], [5.587, 1.24, 19.16]]}, "run_times": ["melt and quench of 2 cells with the learned potential PET-MAD, 64 runs (173 atoms): 2,401 to 6,276 s each on 4 vCPUs (AMD EPYC, Intel Xeon).", "r²SCAN relaxation, 126 runs (173 atoms): 574 to 7,458 s each on 16 vCPUs (AMD EPYC, Intel Xeon).", "HSE06 single point, 4 runs (173 atoms): 693 to 2,666 s each on 16 vCPUs (AMD EPYC, Intel Xeon)."]}